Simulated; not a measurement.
{"formula": "Sr2CuRhO6", "space_group": "I4/m", "property": "orbital make-up of the electronic states", "method": {"name": "r²SCAN, with Löwdin's projections of the states", "program": "our DFT code", "known_error": "In our tests on 61 crystals, our DFT code and VASP agreed within 0.05 eV on a centre and 1 point on a share nine times in ten, but another choice of orbitals often changes a share by 10 to 60% of itself, and typically moves a centre by 0.1 eV, or by 0.3 for an early metal's d and 0.7 for a metal's p."}, "notes": ["Our DFT code projects the states on free atoms' orbitals, made orthogonal by Löwdin's method, and our own script averages over energy, so counts and shares are approximate.", "A shell's centre is the mean energy of the middle 80% of its filled states, over all its element's atoms, and its marks are the means around their 10% and 90% points. Its count includes its share of the bonds, so a formally empty shell has one too.", "What a shell has below the lowest energy that is counted, as in the 2s bands of N, O and F, is left out, so its count can be short.", "Energies are from the Fermi level, and states are counted down to −12 eV. A shell may have gaps between its marks, so its centre is a mean and needn't be a level. Weight in a distant band can pull a mark far out, and the centre too.", "Densities of states are of both spins, and are converged to about 5%, except beside narrow peaks and in dips. Those at the Fermi level are averaged over about 0.1 eV, so beside a steep edge they take in its tail.", "The rest of the states lies in shells that aren't named, such as most elements' outer s, or in no orbital, as between the atoms. Most metals' empty p shells aren't projected on, so their neighbours' counts and shares take in part of that weight.", "The empty d shell of Sr is projected on for the shares, and not for the counts.", "The d shell of Sr is wide enough to take in part of the neighbours' states, so its weight at the Fermi level can be too high.", "The remaining notes are on the crystal's structure and ground state.", "Without a U, r²SCAN can turn an insulating oxide or halide with moments into a metal.", "r²SCAN can give a metal moments that are too large, or that the real one lacks, and can choose the wrong order."], "caution": "The crystal's structure or ground state is in some doubt; see the notes after the results.", "structure": {"cell": {"a": 5.428, "c": 8.121}, "sites": [["Sr", "4d", 0, 0.5, 0.25], ["Cu", "2a", 0, 0, 0], ["Rh", "2b", 0, 0, 0.5], ["O", "4e", 0, 0, 0.2602], ["O", "8h", 0.2031, 0.3004, 0]], "relaxed_in": "r²SCAN", "starting_structure": "a calculated one from the Alexandria database"}, "values": {"filled_shells": {"Cu 3d": {"electrons_per_atom": 9.1, "centre_eV": -3.05, "lower_mark_eV": -5.2, "upper_mark_eV": -1.0}, "Rh 4d": {"electrons_per_atom": 6.6, "centre_eV": -4.87, "lower_mark_eV": -6.7, "upper_mark_eV": -1.0}, "O 2p": {"electrons_per_atom": 5.0, "centre_eV": -2.86, "lower_mark_eV": -5.9, "upper_mark_eV": -0.9}}, "states_at_the_fermi_level_per_eV_per_atom": 0.21, "mean_states_per_eV_per_atom_in_ranges_from_the_fermi_level": {"−1.5 to 0 eV": 0.74, "−0.3 to 0 eV": 0.15, "0 to 0.3 eV": 0.35, "0 to 1.5 eV": 0.27}, "shares_at_the_fermi_level_percent": {"O 2p": 42, "Rh 4d": 34, "Cu 3d": 16, "Sr 4d": 3, "the rest": 5}, "states_at_the_fermi_level_per_eV_per_atom_of_its_element": {"Sr 4d": 0.03, "Cu 3d": 0.33, "Rh 4d": 0.7, "O 2p": 0.15}}, "ground_state": {"method": "r²SCAN", "program": "our DFT code", "energy_above_hull_meV_per_atom": 25, "magnetic_order": "ferromagnetic"}, "notes_on_the_results": {"notes": ["Within 1.5 eV of the Fermi level the density of states, per eV and atom and averaged over about 0.1 eV, is highest (1.47) at −0.90 eV. It stays above half of that from −2.33 to −0.68 eV, which reaches beyond those 1.5 eV. Within 1.5 eV of the Fermi level it is lowest (0.000) at the upper end of that range.", "The remaining notes are on the crystal's structure and ground state.", "The Cu and Rh ions lie on a symmetry axis and, by a rough count from the net moment, may have their d level partly filled, and no run started from a Jahn–Teller distortion that alternates from ion to ion. So r²SCAN could have missed a gap that needs such a distortion, or an order of the orbitals or charges.", "The ground state leaves out spin–orbit coupling, which is strong on Rh, and can change or remove the moments, and with them the order and any gap."]}, "run_times": {"this_property": ["Our DFT code, r²SCAN single point with density of states, 2 runs (10 atoms, 9×9×9 k-mesh, 16×16×16 k-mesh for the density of states, spin-polarised): 53 to 61 s each on 16 vCPUs (AMD EPYC).", "Of these, the runs added for the analysis of the shells (methods run: r²SCAN) used 14 vCPU-minutes.", "Of these, the runs added for the analysis of the Fermi level (methods run: r²SCAN) used 16 vCPU-minutes.", "A calculation may also rest on runs that weren't added for it."]}}